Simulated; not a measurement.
{"formula": "RbBe2(BO3)F2", "space_group": "R32", "property": "large polarons", "method": {"name": "r²SCAN, by Fröhlich's model and Feynman's solution of it, from the band masses, the Born charges and the vibrations at Γ", "program": "dft", "known_error": "In our tests on six simple semiconductors and halides, the electrons' coupling lay within 20% of the value that follows from measurements in five (listed by Devreese, arXiv:cond-mat/0004497) and was half of it in CuCl (whose measured phonon we took from memory), and holes, edges of d or f bands and compounds of Pb, Bi or Po weren't tested."}, "notes": ["Masses are in electron masses, at the polar phonons' energy from each band edge, and α is the Fröhlich coupling. The model leaves out short-range forces, which can trap a carrier whatever its α.", "Here k is in the reciprocal vectors of the cell that is given.", "The remaining notes are on the crystal's structure and ground state.", "The gap in r²SCAN is typically 20 to 30% too narrow, by our tests."], "structure": {"cell": {"a": 4.442, "c": 19.744}, "sites": [["Rb", "3a", 0, 0, 0], ["Be", "6c", 0, 0, 0.1952], ["B", "3b", 0, 0, 0.5], ["O", "9e", 0.3087, 0, 0.5], ["F", "6c", 0, 0, 0.2725]], "relaxed_in": "r²SCAN", "starting_structure": "a measured one from the Crystallography Open Database"}, "values": {"electron_frohlich_coupling": 3.4, "electron_polaron_binding_meV": 195, "electron_polaron_mass_m_e": 1.2, "hole_frohlich_coupling": 10.0, "hole_polaron_binding_meV": null, "hole_polaron_mass_m_e": null, "mean_longitudinal_polar_phonon_meV": 54}, "ground_state": {"method": "r²SCAN", "program": "dft", "energy_above_hull_meV_per_atom": 0, "magnetic_order": "none"}, "notes_on_the_results": {"notes": ["ε∞ is 2.16 and ε₀ is 4.84, and 1/ε∞ − 1/ε₀, as a mean over directions, is 0.256. The longitudinal polar modes that screen most lie between 13 and 172 meV. One mean stands for them only roughly.", "Electrons, at Γ: the conductivity mass is 0.55, and α uses ⟨√m⟩² = 0.55. Summed over the polar modes, α is 3.40, and with a mean phonon of 55 meV the length √(ħ/2mω) is 11.2 Å. The polaron is bound by 195 meV, and its mass is 1.2.", "Holes, at a point near k = (0, 0, 1): the conductivity mass is 3.5, and α uses ⟨√m⟩² = 4.1, over 2 bands. Summed over the polar modes, α is 10.02, and with a mean phonon of 50 meV the length √(ħ/2mω) is 4.3 Å. The polaron is bound by 672 meV, and its mass is 750. With the band's anisotropy, the coupling adds to the polaron's mass, to first order, as α = 13.10 would in a round band. The bands' mixing, which is left out, would make the polaron heavier. By direction and band, the masses run from about 1.6 to 64 or more, so one mass stands for them only roughly. The polaron's binding and mass count as no value, since so strongly coupled a carrier may well trap itself and hop, which a large polaron's model doesn't describe. At Γ the valence bands are within 0.02 eV of this edge, which a parabola with that conductivity mass wouldn't be, so the holes' values are rough.", "Each band within 0.12 eV of an edge is calculated out to 0.4 Å⁻¹ from it, and interpolated smoothly between the calculated directions. The conductivity mass is from the carriers' mean squared speed in those bands, by Boltzmann's weights. Their kT is set to two fifths of the phonons' energy, so that a parabolic band's current would be carried at that energy.", "For the coupling and the range of masses, a band is taken as a parabola in each direction, which understates α and the polaron's mass where it flattens further out. Where it doesn't reach the phonons' energy, the parabola is fitted where it comes nearest to that, and is rough. In the coupling, a split-off band counts by its Boltzmann factor at 300 K, or is left out if it's over 0.04 eV away and flat in some direction. A polaron's mass is the conductivity mass times the factor that Feynman's whole solution gives for the ellipsoid that best fits its band."]}, "run_times": {"this_property": ["r²SCAN DFPT Γ-point phonons, permittivity and Born charges with their ground state (9 atoms, 108 k-points, further k-points of its own for the field's response): 15 s on 16 vCPUs (AMD EPYC).", "r²SCAN single point with band energies, 3 runs (9 atoms, 108 k-points): from 6 s (bands at 1 k-point) to 9 s (bands at 71 k-points) on 4 vCPUs (AMD EPYC), summing to 24 s.", "Together these used 5.6 vCPU-minutes."]}}